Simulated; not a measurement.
{"step": "CH3C(C)CHC(CH3)CHO* → CH3C(C)CHC(CH3)CO* + H*", "face": "Ru(0001)", "about": "Part of a network of reactions for the thermal atomic layer deposition of Ru on itself. The slab was cut from the crystal at rev-vdW-DF2's lattice (a = 2.711, c = 4.276 Å), and is 6.4 Å thick, with its lowest 50% of atoms held. In rev-vdW-DF2's tests of this slab with Cl, CO and an adatom, a finer k-mesh than the energies' moved an energy of adsorption by up to 0.01 eV (0.5%), a wider cell (where the site was the same) by 0.01 eV (0.6%), and more held layers by 0.07 eV (3.3%), where the percentages are of those energies' mean size.", "method": "Plane-wave PAW DFT in our DFT code. rev-vdW-DF2 made the structures and vibrations, from starts that learned potentials proposed, and r²SCAN+rVV10, optB88-vdW and RPBE are single points on those structures. optB88-vdW is close kin to rev-vdW-DF2, so their agreement shows little, and RPBE has no dispersion, so it binds large fragments too weakly. A star marks what is adsorbed. Each fragment is alone in its cell on a clean face, where a film that grows is crowded and rough. Energies are electronic, with no zero-point energy unless they say so. The slab is Ru64, with its lowest 32 atoms held, in a cell of 1.02 nm² by 25 Å, with a dipole correction. Its k-mesh is 2×2 shifted for structures and 3×3 shifted for energies, which are extrapolated from a Gaussian smearing of 0.2 eV. Each energy had a search for lower electronic states. rev-vdW-DF2's also tested for a magnet, and the other methods have spin only where it found one. Wavenumbers are with the slab held still, so by the reduced mass the stretch of a bond to one of its atoms is too low, by up to about half where that atom is much the lighter. Reactants and products are each at their lowest found, and apart, from runs that aren't among those timed here. Atoms count as bonded within 1.22 times the sum of their covalent radii plus 0.1 Å, and hollows of different stacking aren't told apart.", "search": "The learned potential PET-MAD began 18 scans and 40 guesses with the bonds half made, and refined the lowest, which it also tried at 24 other places. Another learned potential climbed from 32 copies of the lowest tops. DFT tried 2 of the lowest paths, and a lower one may exist. Moves between sites and conformers are taken to be faster than the step. One calculator jumped between all these structures, which is the likely cause of any warning on its trajectory's energy.", "known_errors": ["Against 15 barriers of small molecules on Ru, Rh, Ir and NiAl, derived from measurements (three are those of functionals that match molecular beams, one of them RPBE), the mean absolute error was 0.41 eV (46% of the mean size) in rev-vdW-DF2, 0.50 (55%) in r²SCAN+rVV10, 0.35 (39%) in optB88-vdW and 0.16 (18%) in RPBE. On average rev-vdW-DF2 put the 7 from the gas 0.56 eV (77%) too low, the 5 splittings on the surface 0.29 eV (31%) too low and the 3 recombinations 0.28 eV (22%) too high. In rev-vdW-DF2, 29 differences between them of over 0.2 eV (0.87 on average) were 58% off, and 86% had the right sign. So rev-vdW-DF2 missed our pass mark (0.2 eV and 25%, with differences under 50% off and 85% right in sign). RPBE met it. Trends between faces are barely tested. No measured case had a halogen, a precursor or a large ligand, or was on Mo or a silicide.", "A random 162 steps were searched again on PET-MAD alone, about three times as hard and from another seed. In rev-vdW-DF2 its top was over 0.1 eV lower (about 14% of a typical barrier) in 24, and that much higher in 11. Only 10 of the lower ones were converged saddles that lead to the products, and those were at most 0.5 eV lower.", "As a test of the program alone, VASP made r²SCAN+rVV10 single points on the same structures for 1099 steps of smaller fragments without spin. Its barriers differed from our DFT code's by a mean 0.004 eV (0.6% of their mean size), and by at most 0.03."], "outcome": "The top is a saddle that was converged on DFT's forces, with a negative curvature along its mode. DFT relaxations from its two sides gave the structures before and after it. Those could stop at 0.05 eV/Å, so either may be a shelf and no true minimum.", "top_above_the_reactants_eV": {"rev-vdW-DF2": 0.13, "r²SCAN+rVV10": 0.1, "optB88-vdW": 0.22, "RPBE": 0.09, "range": "0.13 eV, 96% of their mean size (0.12 eV without RPBE)"}, "reaction_energy_eV": {"rev-vdW-DF2": -0.69, "r²SCAN+rVV10": -0.74, "optB88-vdW": -0.59, "RPBE": -0.7, "range": "0.15 eV, 22% of their mean size (0.15 eV without RPBE)", "signs": "agree"}, "rates": {"about": "By transition-state theory, at kT/h over the highest in free energy of the top and the two sides, with no tunnelling, diffusion or count of equivalent paths. Where two fragments meet, a constant is per site, and is to be multiplied by both coverages. The adsorbate's atoms vibrate harmonically on a rigid slab, with imaginary modes and those under 50 cm⁻¹ raised to that, which understates the entropy of what is loosely bound.", "°C": [200, 300, 400], "forward": {"rev-vdW-DF2_zero_point_change_to_the_top_eV": -0.13, "rev-vdW-DF2_prefactor_over_the_top_at_300_°C_per_s": "6.5e+12", "log10_rate_constant_per_s": {"rev-vdW-DF2": [12.8, 12.8, 12.9], "r²SCAN+rVV10": [13.0, 13.0, 13.0], "optB88-vdW": [11.8, 12.0, 12.2], "RPBE": [13.0, 13.1, 13.1], "range": [1.2, 1.1, 0.9], "range_without_RPBE": [1.2, 1.0, 0.8]}}, "backward": {"rev-vdW-DF2_zero_point_change_to_the_top_eV": 0.0, "rev-vdW-DF2_prefactor_over_the_top_at_300_°C_per_s": "9.0e+12", "log10_rate_constant_per_s": {"rev-vdW-DF2": [4.2, 5.8, 6.9], "r²SCAN+rVV10": [3.8, 5.5, 6.6], "optB88-vdW": [4.3, 5.8, 6.9], "RPBE": [4.2, 5.9, 7.0], "range": [0.5, 0.4, 0.4], "range_without_RPBE": [0.5, 0.3, 0.3]}}}, "in_rev-vdW-DF2": {"apart": {"CH3C(C)CHC(CH3)CHO*": "C to 3 Ru; C to 1 Ru (×4); O to 2 Ru", "CH3C(C)CHC(CH3)CO*": "C to 3 Ru (×2); C to 1 Ru (×3); O to 1 Ru", "H*": "H to 3 Ru"}, "along_the_path": {"before": {"eV_against_the_top_on_the_structures_mesh": -0.09, "parting_C14–H15_Å": 1.18, "bonded": "C to 3 Ru (×2); C to 1 Ru (×3); H to 1 Ru; O to 1 Ru"}, "top": {"eV_against_the_top_on_the_structures_mesh": 0.0, "parting_C14–H15_Å": 1.46, "bonded": "C to 3 Ru (×2); C to 1 Ru (×3); H to 1 Ru; O to 1 Ru"}, "after": {"eV_against_the_top_on_the_structures_mesh": -0.69, "parting_C14–H15_Å": 2.78, "bonded": "C to 3 Ru (×2); C to 1 Ru (×3); H to 3 Ru; O to 1 Ru"}}, "at_the_top": {"bonds_to_the_slab_Å": {"C1–Ru(s)": [1.96, 2.03, 2.08], "C2–Ru(s)": [2.2], "C7–Ru(s)": [2.45], "C9–Ru(s)": [2.22], "C14–Ru(s)": [2.18, 2.35, 2.36], "H15–Ru(s)": [1.67], "O16–Ru(s)": [2.07]}, "own_bonds_Å": {"C1–C2": 1.43, "C2–C3": 1.5, "C2–C7": 1.43, "C7–C9": 1.46, "C9–C10": 1.51, "C9–C14": 1.45, "C14–O16": 1.3}, "bader_charge_e": -1.04, "bader_charges_e": {"C1": -0.48, "C2": -0.05, "C3": 0.03, "C7": -0.09, "C9": -0.07, "C10": 0.04, "C14": 0.48, "O16": -1.03}, "work_function_eV": {"clean": 5.3, "with_it": 4.47}, "d_band_centre_of_the_bonded_atoms_when_clean_eV": -1.46, "largest_move_of_a_slab_atom_Å": 0.25, "wavenumbers_cm-1": "695i 88 132 141 172 192 200 225 254 275 302 371 399 414 443 491 547 572 602 667 793 842 874 914 966 995 1007 1008 1134 1206 1225 1316 1330 1350 1355 1404 1412 1414 1428 1432 1797 2906 2911 2962 2983 2998 3013 3021", "structure_Å": "C1 0.00 0.00 1.30; C2 0.95 -0.54 2.21; C3 0.67 -1.73 3.09; H4 0.32 -1.40 4.08; H5 -0.12 -2.37 2.65; H6 1.58 -2.34 3.23; C7 2.22 0.12 2.29; H8 3.01 -0.45 2.79; C9 2.48 1.55 2.24; C10 3.56 2.08 3.16; H11 4.45 1.44 3.11; H12 3.84 3.10 2.89; H13 3.19 2.09 4.20; C14 1.48 2.48 1.75; H15 0.06 2.15 1.86; O16 1.53 3.75 2.05; Ru(s) -1.33 -0.72 0.06; Ru(s) 1.54 -0.73 0.10; Ru(s) 0.10 1.73 0.24; Ru(s) 2.88 1.67 0.05; Ru(s) 1.47 4.07 0.00"}}, "run_times": ["a search for a fragment's poses with the learned potential PET-MAD (80 atoms): 501 s on 16 vCPUs (AMD EPYC).", "a search for a step's saddles with the learned potential PET-MAD (80 atoms): 548 s on 16 vCPUs (AMD EPYC).", "rev-vdW-DF2 search for a saddle and its ends in our DFT code, with the learned potential PET-MAD choosing the steps (80 atoms): 506 s on 16 vCPUs (AMD EPYC).", "rev-vdW-DF2 relaxation of a slab in our DFT code (64 atoms): 29 s on 16 vCPUs (AMD EPYC).", "rev-vdW-DF2 single point on a slab in our DFT code, with a search for lower electronic states, 3 runs (64 to 80 atoms): 18 to 319 s each on 16 vCPUs (AMD EPYC).", "r²SCAN+rVV10 single point on a slab in our DFT code, with a search for lower electronic states, 2 runs (64 to 80 atoms): 115 to 155 s each on 16 vCPUs (AMD EPYC).", "optB88-vdW single point on a slab in our DFT code, with a search for lower electronic states, 2 runs (64 to 80 atoms): 35 to 54 s each on 16 vCPUs (AMD EPYC).", "RPBE single point on a slab in our DFT code, with a search for lower electronic states, 2 runs (64 to 80 atoms): 31 to 43 s each on 16 vCPUs (AMD EPYC).", "searches for saddles and their ends with a learned potential, and not DFT (80 atoms): 18 s on one shared H100.", "rev-vdW-DF2 force constants of an adsorbate by finite differences in our DFT code, 3 runs (80 atoms): 400 to 902 s each on 16 vCPUs (AMD EPYC, Intel Xeon)."]}